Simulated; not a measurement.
{"formula": "FeNbO4", "space_group": "Pnc2", "property": "altermagnetism and spin splitting", "method": {"name": "r²SCAN+U (U = 2.5 eV on Fe)", "program": "dft", "known_error": "Its classing of a given order agreed with a second analysis for all 137 antiferromagnets in our tests, and r²SCAN overstated the largest splitting by 40% in the one metal that we set against photoemission (Yang et al., arXiv:2405.12575)."}, "notes": ["In the calculated order, spins are opposed in all of the Fe–Fe pairs at 3.66 Å and in none at 4.69 Å. The real crystal's pattern can be another.", "The remaining notes are on the crystal's structure and ground state.", "In our tests on oxides, the gap in r²SCAN with a U missed measured ones by 0.5 eV on average, and was about as often too wide as too narrow.", "r²SCAN+U can choose the wrong magnetic order, or give one to a crystal that really has none."], "caution": "The crystal's structure or ground state is in some doubt; see the notes after the results.", "structure": {"cell": {"a": 4.978, "b": 4.686, "c": 5.634}, "sites": [["Fe", "2a", 0, 0, 0], ["Nb", "2b", 0.5, 0, 0.3589], ["O", "4c", 0.1803, 0.2245, 0.2795], ["O", "4c", 0.332, 0.7293, 0.5554]], "relaxed_in": "r²SCAN+U (U = 2.5 eV on Fe)", "starting_structure": "a calculated one from the Alexandria database"}, "values": {"is_altermagnet": true, "largest_spin_moment_within_a_sphere_μB": 4.0, "wave_type": "d", "mean_splitting_in_the_top_1_eV_of_filled_states_eV": 0.058, "mean_splitting_in_the_bottom_1_eV_of_empty_states_eV": 0.033, "largest_splitting_in_those_filled_states_eV": 0.34, "is_clearly_below_other_sorts_of_order": true, "best_other_order_less_best_altermagnet_meV_per_magnetic_atom": 0.6}, "ground_state": {"method": "r²SCAN+U", "program": "dft", "energy_above_hull_meV_per_atom": 12, "magnetic_order": "antiferromagnetic"}, "notes_on_the_results": {"notes": ["It is an altermagnet, of d-wave type. No translation or inversion takes one spin's atoms to the other's, but a glide reflection does. So the two spins' bands are split, with a sign that changes across two surfaces through Γ. Of the orders that were searched, the best that isn't an altermagnet lies 0.6 meV per Fe higher. That compares the best order of each sort on the structure and k-points of the search's rougher runs, and so leaves out what each gains by relaxing. An order that alternates from cell to cell is no altermagnet. For each of the 7 distinct ways to double the cell, the one that is most like this order was also run, with no atom moved from this order's own relaxed structure. The lowest of those, which alternates across the (100) planes, lies 0.7 meV per Fe higher. The energy that is given for the best other order counts the lowest of the doubled cells too.", "The splittings leave out spin–orbit coupling, and are between each band and the same band of the other spin at its k-point. A mean splitting is over a mesh of 1,009 k-points that is skewed to keep off the planes where symmetry allows no splitting. The largest splitting found in the top 1 eV of the filled states is 0.34 eV, between −0.52 and −0.18 eV from the valence top, at a point near k = (0.22, 0.23, 0.48). Bands are paired in order of energy, which understates a splitting where they cross. Here k is in the reciprocal axes of the conventional cell.", "The remaining notes are on the crystal's structure and ground state.", "The crystal lies 12 meV per atom above another structure of this formula, a measured one (COD 2002235) in space group P2/c."]}, "run_times": {"this_property": ["r²SCAN+U single point with band energies (12 atoms, 300 k-points, bands at 504 k-points, spin-polarised): 37 s on 16 vCPUs (AMD EPYC).", "r²SCAN+U single point, 8 runs (spin-polarised): from 11 s (12 atoms, 192 k-points) to 24 s (24 atoms, 96 k-points) on 16 vCPUs (AMD EPYC), summing to 2.5 min.", "Together these used 50 vCPU-minutes."]}}